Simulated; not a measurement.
{"formula": "YMgInS4", "space_group": "Imma", "property": "point defect", "of": {"defect": "Al on Mg's site"}, "method": {"name": "r²SCAN supercell at one k-point, searched from several starting structures in PBEsol, corrected for its size, and set against HSE06's band edges", "program": "VASP 6.6.1, with our DFT code for the band edges and the permittivity, and pydefect 0.10.1 for the correction"}, "notes": ["Charges from +1 to −1 were calculated, in a supercell of 56 atoms whose images lie 11.0 Å apart. There, at one mean-value k-point, away from Γ, VASP relaxed ten defect structures with PBEsol, and then, with r²SCAN, the best at each charge that the defect held. A relaxation stops, often at its first step in the second functional, once it is predicted to gain under 4 meV more in the first or 8 meV in the second, and that gain is counted. One that runs out of steps may have up to 50 meV left. The size correction (after Kumagai and Oba) uses a static permittivity of 12.4 to 12.7 by axis.", "Only the nearest neighbours are listed, so longer bonds may be left out.", "The remaining notes are on the crystal's structure and ground state.", "The gap in r²SCAN is typically 20 to 30% too narrow, by our tests."], "caution": "Some of these results are doubtful; see the notes after them.", "values": {"host_band_gap_eV": 1.72, "stable_charges": [1, 0], "further_charges_may_be_stable": true, "transition_levels": [{"charges": "+1/0", "above_valence_band_eV": 1.7, "below_conduction_band_eV": 0.02, "kind": "shallow donor"}], "formation_energy_with_fermi_level_at_valence_band_top_eV": {"+1": -1.36, "0": 0.34}, "formation_energy_with_fermi_level_in_mid_gap_eV": -0.5, "growth_for_these_energies": {"favours_the_defect": "most", "chemical_potentials_from_elements_at_0_K_eV": {"Al": -1.51, "Mg": -2.19}, "in_equilibrium_with": ["the phases into which the crystal would decompose, in its place", "solid MgS from the Materials Project", "solid Y₂S₃ (structure by analogy)", "solid MgIn₂S₄ from the Materials Project", "solid InS from the Materials Project", "solid Y₃AlS₆ (structure by analogy)"]}}, "structure": {"cell": {"a": 7.718, "b": 7.772, "c": 10.917}, "sites": [["Y", "4a", 0, 0, 0], ["Mg", "4c", 0.25, 0.25, 0.25], ["In", "4e", 0, 0.25, 0.6317], ["S", "8h", 0, 0.0213, 0.2485], ["S", "8i", 0.2446, 0.25, 0.0089]], "relaxed_in": "r²SCAN", "starting_structure": "a calculated one from the Alexandria database"}, "ground_state": {"method": "r²SCAN", "program": "our DFT code", "energy_above_hull_meV_per_atom": 28, "magnetic_order": "none"}, "notes_on_the_results": {"notes": ["Aligned by the mean electrostatic potential, HSE06's valence-band top lies 0.41 eV below r²SCAN's, and its conduction-band bottom 0.10 eV above r²SCAN's, whose gap is 1.21 eV with the supercell's settings. Unless it is said below, a deep level stays put while those edges move, so its depth changes by that edge's shift.", "The level (+1/0) is shallow: no deeper state of its electron was found by a search that began in PBEsol, and a hydrogen-like model with a calculated band mass of 0.23 free-electron masses binds it by roughly 0.02 eV.", "At a charge of +1, it has 6 S at 2.48 Å, where Mg had 6 S at 2.63 Å.", "These energies put the crystal 28 meV per atom above its competing phases of other formulas, which is within the functional's error, so it is taken as level with them, which narrows the chemical potentials' range or fixes them.", "At a charge of −1 the extra electrons spread widely from each of the search's usual starting structures that settled in PBEsol, whose conduction band lies too low. So four distorted starting structures were relaxed again at a k-point where that band lies 0.73 eV higher. None gave a settled structure with those electrons localised in the gap. A DX centre isn't ruled out.", "With the Fermi level less than 1.36 eV above the valence-band top its energy is below zero, so it would form until it had pushed the Fermi level back."], "on_the_method": {"known_error": "Twenty donors' levels were 0.15 eV from measured ones on average, but the seven deeper than 0.1 eV were 0.4 off and the worst 1.4; formation energies were 0.5 eV off for Schottky and Frenkel pairs, nearly all in halides, and a like calculation of neutral oxygen vacancies was 0.8 eV off."}}, "run_times": {"this_property": ["Our DFT code, r²SCAN single point (14 atoms, 3×3×3 k-mesh): 11 s on 4 vCPUs (Intel Xeon).", "Our DFT code, HSE06 single point (14 atoms, 48 k-points): 53 s on 16 vCPUs (Intel Xeon).", "Our DFT code, r²SCAN single point with band energies (14 atoms, 4×4×4 k-mesh, bands at 4 k-points): 18 s on 4 vCPUs (Intel Xeon).", "Our DFT code, r²SCAN DFPT Γ-point phonons, permittivity and Born charges with their ground state (14 atoms, 4×4×4 k-mesh, 5×5×5 k-mesh for the density and further k-points of its own for the field's response): 68 s on 16 vCPUs (AMD EPYC).", "pydefect, finite-size charge corrections, 9 runs: 2 s each on 4 vCPUs, summing to 18 s.", "Its runs, timed or not, include those on the perfect crystal, and any on an element, but not those behind its hull of competing phases."]}}